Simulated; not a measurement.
{"layers_of": "MeCp", "formula": "C6H7", "series": "Only the coverage changes.", "abbreviations": {"MeCp": "methylcyclopentadienyl, C6H7"}, "face": "Rh(211)", "about": "Part of a network of reactions for the thermal atomic layer deposition of Rh on itself. The slab was cut from the crystal at rev-vdW-DF2's lattice (a = 3.811 Å), and is 8.4 Å thick, with its lowest 50% of atoms held. It has (111) terraces three atoms wide, between (100) steps. In rev-vdW-DF2's tests of this slab with Cl, CO and an adatom, a finer k-mesh than the energies' moved an energy of adsorption by up to 0.02 eV (1.3%), a wider cell (where the site was the same) by 0.006 eV (0.4%), and more held layers by 0.03 eV (1.7%), where the percentages are of those energies' mean size. The clean slab has no moment in rev-vdW-DF2, but r²SCAN+rVV10 has a magnetic state that is 2 meV an atom lower, which isn't used.", "method": "Plane-wave PAW DFT in our DFT code. rev-vdW-DF2 made the structures and vibrations, from starts that learned potentials proposed, and r²SCAN+rVV10, optB88-vdW and RPBE are single points on those structures. optB88-vdW is close kin to rev-vdW-DF2, so their agreement shows little. RPBE has no dispersion, so it binds large fragments too weakly, to the slab and to each other. A star marks what is adsorbed. Energies are electronic, with no zero-point energy unless they say so. PET-MAD ran with D3 dispersion. The slab is Rh120, with its lowest 60 atoms held, in a cell of 1.78 nm² by 27.5 Å, with a dipole correction. Its k-mesh is 2×2 shifted for structures and 2×2 shifted for energies, which are extrapolated from a Gaussian smearing of 0.2 eV. Each energy had a search for lower electronic states. rev-vdW-DF2's also tested for a magnet, and the other methods have spin only where it found one. Each layer is the lowest that was found with every copy whole and touching the slab, and with no atom of the slab over about 1.8 Å from its site. It has to repeat with the cell, so an order that doesn't fit is missed. Copies may not come within bonding distance, of about 1.25 single bonds, except by metal, Si or B atoms, or as bare P. Nothing here tests a layer against breaking up, or against a compound of the film. The cell holds only a few copies, and some counts can't pack evenly in it. So where the binding jumps, and by how much, depends on the cell as well as on the ligand. ", "known_errors": ["Against 9 binding energies of H, O and small molecules on Ru, Rh and Ir, derived from measurements, the mean absolute error was 0.33 eV (29% of the mean size) in rev-vdW-DF2, 0.49 (43%) in r²SCAN+rVV10, 0.33 (29%) in optB88-vdW and 0.29 (25%) in RPBE. In rev-vdW-DF2, all of them were too strong. RPBE's error is mostly that of NH₃ and two alkanes, which it binds too weakly or not at all. In rev-vdW-DF2, 7 differences between them of over 0.2 eV (0.61 on average) were 25% off, and 100% had the right sign. So rev-vdW-DF2 missed our pass mark (0.2 eV and 25%, with differences under 50% off and 85% right in sign). Trends between faces are barely tested. No measured case had a halogen, a precursor or a large ligand, or was on Mo or a compound.", "Against the 7 densest layers seen in vacuum on Ru and Rh, the mean absolute error was 0.10 of a layer (17% of the mean size) in rev-vdW-DF2, 0.14 (23%) in r²SCAN+rVV10, 0.10 (17%) in optB88-vdW and 0.08 (14%) in RPBE. Ours end where one more molecule binds by under 30 kT, partly at assumed temperatures, and Cl's and Br's were 56% and 31% too dense in rev-vdW-DF2, though slow sticking may limit the measured ones. Against 2 measured falls of binding with coverage on Ru, the mean absolute error was 0.18 eV (41% of the mean size) in rev-vdW-DF2, 0.15 (34%) in r²SCAN+rVV10, 0.18 (40%) in optB88-vdW and 0.07 (16%) in RPBE. So rev-vdW-DF2 met our pass mark (20% in the layers, and 0.2 eV and 50% in the falls). No measured case was of a large ligand, or on Mo or a compound.", "For 42 random fragments and faces, a search twice as long from another seed differed by 0.010 eV a copy on average over 216 counts (4% of their mean change with coverage), and 0.24 at worst, where no atom of the slab had moved by over 0.8 Å. Where one had, it was 0.037 eV a copy on average over 69 counts (11% of their mean change with coverage), and 0.23 at worst.", "In 54 random cases with no spin in the narrower cells, VASP's r²SCAN+rVV10 gave the changes in a copy's mean energy with coverage within 0.011 eV of this program's on average (2.4% of their mean size), and 0.05 eV at worst."], "search": "At each count the learned potential PET-MAD began 64 to 112 relaxations, of ordered and random arrangements and of changes to the lowest. Another learned potential also ranked the lowest, with short anneals. DFT relaxed up to 5 of each count, and a lower one may exist.", "reaction": "6 CH4(g) → (MeCp)* + 8.5 H2(g)", "how_to_read": "A further copy's energy is the mean for those added since the row before. Structures have z from the clean slab's highest atom, and leave out H. Distances between copies leave out H.", "clean_face_in_rev-vdW-DF2": {"sides_Å": [[13.48, 0.0], [-2.7, 13.2]], "repeats_of_its_smallest_cell": 10, "work_function_eV": 5.14, "highest_atoms_Å": "Rh 2.42 10.12 -2.24; Rh 8.89 11.44 -2.24; Rh 2.96 7.48 -2.24; Rh 9.43 8.80 -2.24; Rh 3.50 4.84 -2.24; Rh 9.97 6.16 -2.24; Rh 4.04 2.20 -2.24; Rh 10.51 3.52 -2.24; Rh 1.88 12.76 -2.24; Rh 11.05 0.88 -2.24; Rh -2.16 10.57 -1.38; Rh 4.31 11.89 -1.38; Rh -1.62 7.93 -1.38; Rh 4.85 9.25 -1.38; Rh -1.08 5.28 -1.37; Rh 5.39 6.61 -1.38; Rh -0.54 2.64 -1.38; Rh 5.93 3.96 -1.38; Rh 0.00 0.00 -1.38; Rh 6.47 1.32 -1.38; Rh 0.26 9.68 -0.72; Rh 6.73 11.00 -0.72; Rh 0.80 7.04 -0.72; Rh 7.26 8.36 -0.72; Rh 1.33 4.40 -0.72; Rh 7.80 5.72 -0.72; Rh 1.87 1.76 -0.72; Rh 8.34 3.08 -0.72; Rh -0.28 12.32 -0.72; Rh 8.88 0.44 -0.72; Rh 2.10 11.43 0.00; Rh 8.56 12.75 0.00; Rh 2.64 8.79 0.00; Rh 9.10 10.11 0.00; Rh 3.18 6.15 0.00; Rh 9.64 7.47 0.00; Rh 3.71 3.51 0.00; Rh 10.18 4.83 0.00; Rh 4.25 0.87 0.00; Rh 10.72 2.19 0.00"}, "layers": [{"copies": 1, "per_nm²": 0.6, "each_further_copy_eV": {"rev-vdW-DF2": 3.89, "r²SCAN+rVV10": 4.42, "optB88-vdW": 3.95, "RPBE": 5.98, "range": "2.09 eV, 46% of their mean size (0.53 eV without RPBE)", "signs": "agree"}, "in_rev-vdW-DF2": {"copies_by_their_bonds": {"C to 1 Rh (×5)": 1}, "bonds_to_the_slab_Å": {"C–Rh": "2.16 to 2.21"}, "mean_bader_charge_e": -0.1, "work_function_eV": 4.66, "largest_move_of_a_slab_atom_Å": 0.14, "structure_Å": "C 4.90 3.93 2.85; C 4.00 2.95 2.16; C 4.27 1.50 2.14; C 3.05 0.81 1.86; C 1.99 1.80 1.58; C 2.60 3.12 1.86"}}, {"copies": 2, "per_nm²": 1.1, "each_further_copy_eV": {"rev-vdW-DF2": 3.94, "r²SCAN+rVV10": 4.46, "optB88-vdW": 3.99, "RPBE": 6.04, "range": "2.10 eV, 46% of their mean size (0.52 eV without RPBE)", "signs": "agree"}, "mean_of_all_copies_eV": {"rev-vdW-DF2": 3.92, "r²SCAN+rVV10": 4.44, "optB88-vdW": 3.97, "RPBE": 6.01}, "in_rev-vdW-DF2": {"copies_by_their_bonds": {"C to 1 Rh (×5)": 2}, "bonds_to_the_slab_Å": {"C–Rh": "2.16 to 2.21"}, "to_the_nearest_other_copy_Å": "5.07", "mean_bader_charge_e": -0.14, "work_function_eV": 4.29, "largest_move_of_a_slab_atom_Å": 0.15, "structure_Å": "C 4.90 3.93 2.85; C 4.00 2.95 2.16; C 4.28 1.51 2.14; C 3.05 0.81 1.86; C 1.99 1.80 1.58; C 2.60 3.12 1.86; C 10.29 10.54 2.85; C 9.39 9.55 2.16; C 9.66 8.11 2.14; C 8.44 7.41 1.86; C 7.38 8.40 1.58; C 7.99 9.72 1.86"}}, {"copies": 3, "per_nm²": 1.7, "each_further_copy_eV": {"rev-vdW-DF2": 4.24, "r²SCAN+rVV10": 4.74, "optB88-vdW": 4.27, "RPBE": 6.68, "range": "2.44 eV, 49% of their mean size (0.50 eV without RPBE)", "signs": "agree"}, "mean_of_all_copies_eV": {"rev-vdW-DF2": 4.02, "r²SCAN+rVV10": 4.54, "optB88-vdW": 4.07, "RPBE": 6.23}, "in_rev-vdW-DF2": {"copies_by_their_bonds": {"C to 1 Rh (×5)": 3}, "bonds_to_the_slab_Å": {"C–Rh": "2.10 to 2.27"}, "to_the_nearest_other_copy_Å": "3.45 to 4.14", "mean_bader_charge_e": -0.2, "work_function_eV": 4.05, "largest_move_of_a_slab_atom_Å": 0.22, "structure_Å": "C 8.62 3.40 2.46; C 8.97 4.75 1.90; C 7.91 5.75 1.58; C 8.51 7.08 1.86; C 9.90 6.91 2.16; C 10.19 5.47 2.17; C 4.20 7.06 2.90; C 2.91 7.01 2.13; C 2.11 5.83 1.90; C 0.74 6.25 1.57; C 0.70 7.68 1.62; C 2.05 8.19 1.94; C -1.61 12.16 2.18; C -0.24 12.41 1.60; C 0.84 11.41 1.84; C 2.07 12.08 2.14; C 1.81 13.52 2.14; C 0.42 13.72 1.85"}}, {"copies": 4, "per_nm²": 2.2, "each_further_copy_eV": {"rev-vdW-DF2": 4.23, "r²SCAN+rVV10": 4.71, "optB88-vdW": 4.25, "RPBE": 6.74, "range": "2.51 eV, 50% of their mean size (0.48 eV without RPBE)", "signs": "agree"}, "mean_of_all_copies_eV": {"rev-vdW-DF2": 4.07, "r²SCAN+rVV10": 4.58, "optB88-vdW": 4.12, "RPBE": 6.36}, "in_rev-vdW-DF2": {"copies_by_their_bonds": {"C to 1 Rh (×5)": 4}, "bonds_to_the_slab_Å": {"C–Rh": "2.09 to 2.30"}, "to_the_nearest_other_copy_Å": "3.35 to 3.40", "mean_bader_charge_e": -0.24, "work_function_eV": 3.84, "largest_move_of_a_slab_atom_Å": 0.26, "structure_Å": "C 6.63 4.20 2.07; C 8.01 3.77 1.66; C 8.48 2.42 1.65; C 9.94 2.40 1.93; C 10.34 3.80 2.09; C 9.19 4.64 1.93; C 2.88 2.01 2.68; C 3.16 0.74 1.93; C 2.06 -0.19 1.57; C 2.56 -1.53 1.62; C 4.01 -1.48 1.93; C 4.34 -0.07 2.11; C -0.47 6.68 2.19; C 0.89 6.98 1.61; C 2.01 6.03 1.85; C 3.21 6.75 2.15; C 2.89 8.18 2.14; C 1.49 8.32 1.84; C 7.65 8.61 2.49; C 7.94 9.96 1.90; C 6.83 10.90 1.57; C 7.36 12.26 1.83; C 8.76 12.16 2.15; C 9.12 10.74 2.17"}}, {"copies": 5, "per_nm²": 2.8, "each_further_copy_eV": {"rev-vdW-DF2": 5.86, "r²SCAN+rVV10": 6.38, "optB88-vdW": 5.91, "RPBE": 8.94, "range": "3.08 eV, 45% of their mean size (0.52 eV without RPBE)", "signs": "agree"}, "mean_of_all_copies_eV": {"rev-vdW-DF2": 4.43, "r²SCAN+rVV10": 4.94, "optB88-vdW": 4.47, "RPBE": 6.88}, "in_rev-vdW-DF2": {"copies_by_their_bonds": {"C to 1 Rh (×5)": 4, "C to 1 Rh (×4)": 1}, "bonds_to_the_slab_Å": {"C–Rh": "2.03 to 2.50"}, "to_the_nearest_other_copy_Å": "2.82 to 3.55", "mean_bader_charge_e": -0.26, "work_function_eV": 3.75, "largest_move_of_a_slab_atom_Å": 0.27, "structure_Å": "C 5.34 8.99 2.02; C 6.74 8.69 1.60; C 7.84 9.61 1.97; C 9.02 8.81 2.16; C 8.72 7.42 1.89; C 7.29 7.37 1.52; C 4.97 3.97 2.93; C 3.72 4.35 2.19; C 3.30 5.75 2.15; C 1.91 5.81 1.81; C 1.42 4.43 1.57; C 2.56 3.55 1.89; C 9.25 0.67 2.54; C 9.57 2.00 1.90; C 8.47 2.94 1.56; C 8.99 4.29 1.82; C 10.39 4.21 2.14; C 10.75 2.79 2.17; C 2.27 10.02 3.05; C 2.23 11.43 2.54; C 1.31 12.41 3.00; C 1.71 13.69 2.55; C 2.91 13.55 1.78; C 3.24 12.12 1.76; C -1.25 9.90 1.84; C -1.99 11.01 1.13; C -1.28 12.31 1.01; C -2.32 13.36 0.89; C -3.57 12.81 1.45; C -3.36 11.36 1.62"}}, {"copies": 6, "per_nm²": 3.4, "each_further_copy_eV": {"rev-vdW-DF2": 6.55, "r²SCAN+rVV10": 6.97, "optB88-vdW": 6.77, "RPBE": 10.2, "range": "3.65 eV, 48% of their mean size (0.42 eV without RPBE)", "signs": "agree"}, "mean_of_all_copies_eV": {"rev-vdW-DF2": 4.79, "r²SCAN+rVV10": 5.28, "optB88-vdW": 4.86, "RPBE": 7.43}, "in_rev-vdW-DF2": {"copies_by_their_bonds": {"C to 1 Rh (×5)": 4, "C to 1 Rh (×4); C to 2 Rh": 1, "C to 1 Rh (×4)": 1}, "bonds_to_the_slab_Å": {"C–Rh": "2.04 to 2.53"}, "to_the_nearest_other_copy_Å": "2.77 to 3.35", "mean_bader_charge_e": -0.3, "work_function_eV": 3.56, "largest_move_of_a_slab_atom_Å": 0.23, "structure_Å": "C 8.05 11.03 2.84; C 8.45 9.82 2.04; C 9.77 9.29 2.21; C 9.77 7.85 2.16; C 8.43 7.45 1.85; C 7.58 8.65 1.68; C 0.88 -1.23 2.26; C 1.66 -0.26 1.42; C 2.97 0.18 1.92; C 3.02 1.61 1.98; C 1.73 2.12 1.52; C 0.92 1.00 1.15; C 0.98 6.02 2.55; C 0.81 7.23 1.67; C 1.58 8.50 1.85; C 0.64 9.59 1.62; C -0.62 9.05 1.19; C -0.49 7.59 1.19; C 4.37 7.07 2.82; C 4.40 6.08 1.68; C 5.64 6.08 0.86; C 6.18 4.69 0.81; C 5.19 3.84 1.51; C 4.11 4.67 1.96; C 8.40 2.64 3.54; C 9.59 3.05 2.74; C 9.93 4.39 2.44; C 11.26 4.44 1.89; C 11.73 3.05 1.82; C 10.68 2.21 2.35; C 5.13 10.75 1.66; C 4.52 11.97 1.04; C 5.26 13.27 1.03; C 4.21 14.32 0.96; C 3.00 13.73 1.58; C 3.17 12.25 1.54"}}, {"copies": 7, "per_nm²": 3.9, "each_further_copy_eV": {"rev-vdW-DF2": 7.53, "r²SCAN+rVV10": 8.39, "optB88-vdW": 7.3, "RPBE": 8.87, "range": "1.57 eV, 20% of their mean size (1.09 eV without RPBE)", "signs": "agree"}, "mean_of_all_copies_eV": {"rev-vdW-DF2": 5.18, "r²SCAN+rVV10": 5.72, "optB88-vdW": 5.21, "RPBE": 7.64}, "in_rev-vdW-DF2": {"copies_by_their_bonds": {"C to 1 Rh (×5)": 2, "C to 1 Rh (×2)": 1, "C to 1 Rh (×4)": 1, "C to 1 Rh (×4); C to 2 Rh; H to 1 Rh": 1, "C to 1 Rh": 1, "C to 1 Rh (×3); C to 2 Rh (×2); H to 1 Rh": 1}, "bonds_to_the_slab_Å": {"C–Rh": "2.11 to 2.54", "H–Rh": "1.89 to 1.90"}, "to_the_nearest_other_copy_Å": "2.69 to 3.19", "mean_bader_charge_e": -0.26, "work_function_eV": 3.74, "largest_move_of_a_slab_atom_Å": 0.41, "structure_Å": "C 2.00 5.84 3.53; C 1.77 5.81 2.02; C 1.24 4.51 1.56; C -0.07 4.71 1.04; C -0.38 6.15 1.07; C 0.77 6.82 1.59; C 3.34 2.67 4.67; C 4.19 2.60 3.44; C 4.84 1.46 2.98; C 5.54 1.71 1.75; C 5.36 3.16 1.51; C 4.50 3.66 2.53; C 11.86 2.48 3.21; C 10.79 2.91 2.25; C 9.62 2.18 1.91; C 8.52 3.10 1.58; C 9.06 4.46 1.84; C 10.45 4.33 2.15; C 12.10 9.09 2.75; C 10.68 8.87 2.40; C 10.05 7.60 2.27; C 8.65 7.81 2.01; C 8.42 9.27 2.05; C 9.69 9.89 2.27; C 0.51 11.98 2.43; C -0.45 12.72 1.55; C -0.68 14.18 1.55; C -2.02 14.44 1.12; C -2.68 13.16 0.80; C -1.67 12.12 1.07; C 4.57 12.84 4.55; C 5.83 12.69 3.76; C 7.15 12.82 4.33; C 8.08 12.54 3.36; C 7.39 12.25 2.10; C 5.96 12.38 2.43; C 2.99 9.27 3.22; C 3.65 8.60 2.05; C 4.07 7.19 2.03; C 5.14 7.02 1.08; C 5.52 8.38 0.59; C 4.53 9.31 1.17"}}, {"copies": 8, "per_nm²": 4.5, "each_further_copy_eV": {"rev-vdW-DF2": 7.69, "r²SCAN+rVV10": 8.53, "optB88-vdW": 7.24, "RPBE": 10.02, "range": "2.78 eV, 33% of their mean size (1.29 eV without RPBE)", "signs": "agree"}, "mean_of_all_copies_eV": {"rev-vdW-DF2": 5.49, "r²SCAN+rVV10": 6.07, "optB88-vdW": 5.46, "RPBE": 7.94}, "in_rev-vdW-DF2": {"copies_by_their_bonds": {"C to 1 Rh (×3)": 4, "C to 1 Rh (×5)": 2, "C to 1 Rh": 1, "C to 2 Rh; H to 1 Rh": 1}, "bonds_to_the_slab_Å": {"C–Rh": "2.10 to 2.50", "H–Rh": "1.81"}, "to_the_nearest_other_copy_Å": "2.85 to 3.27", "mean_bader_charge_e": -0.24, "work_function_eV": 3.73, "largest_move_of_a_slab_atom_Å": 0.33, "structure_Å": "C 9.26 5.47 4.55; C 10.06 5.87 3.36; C 10.80 5.00 2.49; C 11.49 5.79 1.52; C 11.10 7.18 1.74; C 10.28 7.17 2.93; C 5.58 11.13 4.03; C 6.12 10.15 3.04; C 7.28 9.33 3.32; C 7.43 8.42 2.30; C 6.38 8.61 1.31; C 5.62 9.77 1.80; C 0.94 4.94 2.95; C 1.27 4.03 1.80; C 2.47 3.17 1.92; C 2.04 1.82 1.56; C 0.69 1.85 1.11; C 0.24 3.25 1.17; C 8.65 2.52 2.86; C 9.55 1.67 2.00; C 10.97 1.63 2.16; C 11.40 0.25 2.07; C 10.26 -0.57 1.81; C 9.09 0.32 1.61; C -0.10 8.68 4.20; C 1.16 8.39 3.46; C 1.25 7.84 2.19; C 2.66 7.55 1.87; C 3.41 7.97 3.07; C 2.51 8.45 3.99; C 0.97 11.94 4.48; C 1.78 12.33 3.29; C 2.04 13.63 2.88; C 2.94 13.63 1.75; C 3.33 12.23 1.56; C 2.54 11.44 2.46; C -3.51 11.33 3.97; C -2.74 11.30 2.69; C -2.86 10.28 1.66; C -1.61 10.38 0.85; C -0.89 11.59 1.31; C -1.66 12.11 2.43; C 4.52 4.86 3.93; C 5.28 4.79 2.64; C 6.32 5.62 2.35; C 7.13 5.10 1.27; C 6.47 3.85 0.84; C 5.26 3.68 1.68"}}], "denser_layers": "With 9 copies PET-MAD's relaxations left no such layer: two copies came within bonding distance (31 starts); a copy rose out of contact with the slab (1 start). DFT didn't try that count. Beyond 6 in the cell further copies bind over 3.5 eV more weakly than a lone one in rev-vdW-DF2, so those rows are forced packings. A real layer may saturate well before that.", "run_times": ["a search for a fragment's layers with the learned potential PET-MAD (250 atoms): 10,582 s on 16 vCPUs (AMD EPYC).", "anneals by molecular dynamics, and relaxations with a learned potential, and not DFT, 8 runs (133 to 224 atoms): 96 to 152 s each on one shared H100.", "relaxations with a learned potential, and not DFT, 8 runs (133 to 224 atoms): 2 to 4 s each on one shared H100.", "rev-vdW-DF2 relaxation of a slab in our DFT code, 35 runs (120 to 224 atoms): 124 to 1,690 s each on 16 vCPUs (AMD EPYC, Intel Xeon).", "rev-vdW-DF2 single point on a slab in our DFT code, with a search for lower electronic states, 10 runs (120 to 224 atoms): 92 to 967 s each on 16 vCPUs (AMD EPYC).", "r²SCAN+rVV10 single point on a slab in our DFT code, with a search for lower electronic states, 9 runs (120 to 224 atoms): 231 to 325 s each on 16 vCPUs (AMD EPYC).", "optB88-vdW single point on a slab in our DFT code, with a search for lower electronic states, 9 runs (120 to 224 atoms): 87 to 150 s each on 16 vCPUs (AMD EPYC).", "RPBE single point on a slab in our DFT code, with a search for lower electronic states, 9 runs (120 to 224 atoms): 76 to 158 s each on 16 vCPUs (AMD EPYC)."]}